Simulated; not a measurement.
{"formula": "Mg2SbO2(AsO4)", "space_group": "Cmcm", "property": "Bader charges", "method": {"name": "r²SCAN, with Bader's analysis of the density", "program": "our DFT code", "known_error": "In our tests on over 100 crystals, our DFT code's and VASP's mean charges of an element differed by 0.01 e in the median, and by about 0.3 e at most, in perchlorates, where our DFT code's match a calculation with all the electrons."}, "notes": ["Sites are numbered by element in the order of the structure's list, and are given only where an element's atoms differ by 0.05 e or more.", "A Bader charge is not an oxidation state: in a salt it's usually smaller, and in an alloy it also counts how the atoms share the space.", "Our own script averages the atoms' charges, and gives any maximum of the density on a bond between two like atoms of a non-metal or metalloid to those atoms.", "The values leave out spin–orbit coupling.", "The remaining notes are on the crystal's structure and ground state.", "The gap in r²SCAN is typically 20 to 30% too narrow, by our tests."], "values": {"mean_charges_e": {"Mg": 1.77, "Sb": 1.95, "As": 2.89, "O": -1.4}, "charges_of_unlike_sites_e": {"O1": -1.42, "O2": -1.42, "O3": -1.35}, "mean_basin_volumes_Å3": {"Mg": 5.0, "Sb": 20.0, "As": 7.3, "O": 15.4}}, "structure": {"cell": {"a": 7.891, "b": 12.325, "c": 5.33}, "sites": [["Mg", "8g", 0.1937, 0.0949, 0.25], ["Sb", "4c", 0, 0.4168, 0.25], ["As", "4c", 0, 0.8005, 0.25], ["O", "8e", 0.3378, 0, 0], ["O", "8f", 0, 0.1158, 0.0033], ["O", "8g", 0.1758, 0.7269, 0.25]], "relaxed_in": "r²SCAN", "starting_structure": "a calculated one from the Open Quantum Materials Database"}, "ground_state": {"method": "r²SCAN", "program": "our DFT code", "energy_above_hull_meV_per_atom": 35, "magnetic_order": "none"}, "run_times": {"this_property": ["Our DFT code, r²SCAN single point with Bader charges (20 atoms, 175 k-points): 34 s on 4 vCPUs (AMD EPYC)."]}}